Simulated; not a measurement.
{"material": "amorphous SiO₂/largely crystalline HfO₂ with an oxide layer of 75% Cs and 25% Ga", "family": "dipole layers between amorphous silica and largely crystalline hafnia", "design": {"dopant": "Ga", "codopant": "Cs", "share": 75}, "added_cations_1e14_per_cm2": {"Cs": 5.44, "Ga": 1.81}, "method": "Learned potentials made this structure. NEP89 quenched the two films, and PET-MAD relaxed them, and then, with every mass set to 25 u, melted the middle of the stack at 5000 K, held it at 3200 K for 4.5 ps, cooled it to 1400 K in 9 ps and then to 100 K, and relaxed it. r²SCAN at 500 eV (PAW, Γ point, dipole correction) then relaxed it for up to 12 steps, towards 0.12 eV/Å. Atoms tagged 0 stayed where the potentials put them, and those tagged 2 moved as one body. The undoped stacks' and crystalline oxides' values were calculated beforehand in the DFT code, with the same PAW files. A threshold shift is the vacuum step of a blank, which is the same stack with a layer of HfO₂, less this stack's.", "check_against_measurements": "This method missed its check: for six elements, differences between mean shifts were 0.32 V off, where 0.25 was allowed and predicting no change gives 0.44. That supports a large change's direction, and not its size. The other quantities are unchecked. No measured shift was compared for Cs. No measured shift was compared for Ga.", "limits": "There is no silicon channel, gate metal or fixed charge, and the layer was put at the interface by hand. The potentials have no explicit long-range electrostatics. PET-MAD's energies favour large dipoles more than r²SCAN's do, so it probably exaggerates differences between layers. The slab's free faces can set its gap. The melt's height is fixed by an assumed volume for each oxide, which the added thickness mostly repeats.", "note": "This is one small glass. Its step scatters from glass to glass by 0.6 to 1.2 V, depending on the layer, so only the mean of many is a prediction. A state's shares are as the DFT code divides it among the atoms, and another division would give other shares.", "zero_of_the_shifts": "The blank only adds HfO₂ to HfO₂, which should shift nothing, yet its vacuum step lies 0.26 ± 0.05 V from that of the stack with no layer, for an unknown cause. So the zero of these shifts is unsure by about that much, and those from the blank were mostly more negative than the measured ones.", "threshold_shift_of_all_cells_V": {"mean": -1.679, "standard_error": 0.126, "cells": 123, "mean_from_the_stack_with_no_layer": -1.419}, "r2SCAN": {"vacuum_step_hafnia_less_silica_eV": 3.85, "slab_gap_eV": 0.369, "highest_filled_state_shares": {"Si": 0.0, "O": 0.96, "Hf": 0.04, "Cs": 0.0, "Ga": 0.0}, "lowest_empty_state_shares": {"Si": 0.26, "O": 0.72, "Hf": 0.0, "Cs": 0.02, "Ga": 0.0}, "threshold_shift_V": -5.942, "largest_force_left_eV_per_angstrom": 0.083, "dopants": {"Cs": {"effective_coordination_number": 3.37, "oxygen_bond_angstrom": 2.862, "share_of_its_oxygens_on_Si": 0.0, "share_of_its_oxygens_on_Hf": 1.0}, "Ga": {"effective_coordination_number": 4.68, "oxygen_bond_angstrom": 1.931, "share_of_its_oxygens_on_Si": 0.0, "share_of_its_oxygens_on_Hf": 1.0}}, "Si_O_Si_bridges": 48, "oxygens_on_one_Si": 0, "O_O_bonds": 0}, "structure_from_the_learned_potentials": {"cell_angstrom": [10.5, 10.5, 30.0], "elements": "Si O Si Si Si O O O O Si O O Si O O O O O Si O O Si O O Si Si O Si O Si O O O O Si O O Si O Si O O O Si Si O Si Si Si O Si O O O Si O O O O O O O O Si O O O O O Si O O O Hf Hf Hf Hf Hf Hf O Hf O Hf O O O O O Hf Hf O O O O Hf O O O Hf O O O O O Hf O O O O Hf Hf Hf Hf O O O O O O O O Hf O Hf O O O Hf O O O O Hf O O O O Hf O Hf O O Hf O O Cs Ga Cs Ga O O Cs O Cs Cs O Cs O", "tags": "11110110001110111110001100100110001001000111100100111100011001000011011112122121111121212221122221111212121121221211221111211221112211222222122211111111111111", "positions_angstrom": [[9.321, 8.689, 11.754], [8.856, 10.218, 11.901], [6.597, 7.667, 11.883], [2.283, 7.26, 9.451], [8.864, 7.868, 6.359], [10.115, 2.091, 11.888], [1.673, 5.984, 10.273], [5.533, 2.681, 6.696], [7.373, 4.471, 6.056], [2.384, 2.802, 8.912], [3.032, 9.443, 12.751], [9.286, 3.963, 10.355], [5.089, 4.928, 11.716], [10.433, 10.126, 8.587], [4.448, 10.026, 10.496], [8.74, 1.248, 9.788], [9.35, 8.097, 10.244], [3.253, 1.707, 9.722], [8.063, 7.473, 9.414], [9.747, 3.645, 5.408], [7.304, 3.575, 8.501], [9.928, 2.061, 5.788], [5.985, 6.193, 12.249], [0.323, 8.744, 12.398], [4.35, 5.27, 8.816], [6.373, 3.944, 7.207], [2.302, 8.415, 10.586], [0.784, 9.171, 7.575], [3.167, 4.187, 8.697], [2.006, 5.545, 11.804], [0.869, 4.414, 12.093], [6.188, 0.344, 5.678], [8.029, 0.079, 7.523], [1.421, 7.861, 8.261], [0.128, 3.392, 11.037], [2.064, 2.247, 7.449], [4.922, 0.519, 8.03], [5.946, 2.004, 11.887], [10.311, 8.581, 6.438], [8.949, 4.845, 6.189], [3.718, 6.763, 8.896], [1.973, 6.884, 12.752], [8.127, 7.822, 12.525], [8.524, 4.511, 9.038], [4.61, 0.854, 9.567], [1.906, 10.106, 6.892], [2.13, 1.106, 6.315], [8.809, 1.24, 11.387], [5.07, 1.144, 6.53], [5.334, 5.141, 7.548], [4.497, 9.903, 12.109], [5.587, 8.765, 12.525], [5.758, 1.75, 10.298], [7.942, 5.893, 9.619], [7.746, 10.481, 5.917], [3.649, 1.097, 5.732], [9.071, 6.394, 5.684], [5.228, 4.937, 10.125], [5.575, 3.516, 12.339], [9.815, 1.931, 7.417], [0.899, 1.515, 5.317], [5.024, 0.864, 12.667], [9.45, 4.824, 7.746], [9.256, 0.728, 8.356], [8.181, 7.773, 7.844], [7.981, 8.925, 5.478], [3.503, 5.0, 12.084], [7.533, 1.855, 12.167], [8.751, 1.072, 5.2], [1.902, 8.411, 12.144], [6.764, 7.995, 10.288], [1.095, 3.005, 9.836], [1.859, 1.373, 21.139], [7.026, 9.094, 24.371], [1.759, 0.015, 19.301], [8.776, 6.51, 23.272], [5.274, 1.258, 23.269], [3.439, 2.634, 20.548], [5.274, 6.507, 23.273], [3.378, 6.198, 19.016], [5.357, 5.562, 19.222], [7.408, 4.779, 19.741], [7.441, 3.428, 17.48], [7.177, 2.768, 15.715], [1.773, 10.389, 24.74], [8.503, 7.6, 18.92], [0.029, 5.101, 22.792], [6.002, 7.327, 18.712], [0.026, 9.096, 24.371], [1.774, 6.508, 23.276], [0.022, 10.35, 22.787], [5.364, 1.593, 21.178], [1.56, 0.901, 17.396], [3.523, 10.346, 22.785], [0.025, 3.844, 24.373], [7.026, 2.371, 22.981], [1.773, 2.695, 24.797], [5.336, 6.692, 21.082], [10.133, 8.224, 20.336], [4.972, 3.964, 20.52], [1.968, 6.591, 21.176], [8.776, 7.945, 24.798], [8.61, 9.537, 20.725], [5.274, 10.386, 24.742], [6.991, 8.107, 20.328], [0.026, 7.627, 22.981], [8.629, 5.042, 17.29], [10.3, 4.152, 19.465], [8.773, 10.387, 24.746], [3.408, 7.964, 20.395], [8.776, 1.259, 23.271], [3.525, 9.094, 24.37], [8.653, 0.622, 19.357], [1.775, 7.948, 24.8], [0.75, 3.462, 15.99], [1.561, 9.022, 20.726], [7.027, 10.344, 22.786], [3.524, 7.62, 22.984], [5.087, 9.141, 20.72], [6.843, 10.07, 18.974], [0.121, 1.451, 19.542], [6.849, 3.179, 20.866], [0.024, 2.378, 22.978], [0.604, 2.612, 17.689], [2.365, 3.44, 18.768], [7.026, 7.621, 22.982], [8.772, 5.136, 24.743], [1.677, 5.284, 19.718], [8.691, 2.002, 21.11], [10.328, 9.644, 18.794], [5.275, 2.694, 24.796], [3.521, 5.094, 22.79], [0.188, 2.81, 20.93], [8.728, 6.87, 21.186], [7.022, 5.095, 22.788], [3.524, 2.371, 22.982], [5.273, 5.136, 24.745], [3.524, 3.843, 24.373], [8.776, 2.695, 24.799], [1.772, 1.26, 23.268], [5.623, 4.397, 17.614], [5.275, 7.946, 24.796], [7.025, 3.842, 24.371], [1.775, 5.138, 24.752], [0.297, 6.611, 19.048], [7.327, 7.846, 16.472], [5.334, 0.226, 19.86], [4.482, 1.077, 16.497], [8.981, 5.754, 18.997], [1.881, 3.881, 21.204], [9.093, 1.922, 17.646], [9.272, 0.959, 15.065], [3.038, 9.013, 18.711], [1.193, 8.079, 16.72], [9.087, 4.666, 14.469], [7.004, 2.153, 19.156], [3.312, 4.726, 15.981], [3.745, 1.052, 19.271]]}, "structure_after_r2SCAN": {"cell_angstrom": [10.5, 10.5, 30.0], "elements": "Si O Si Si Si O O O O Si O O Si O O O O O Si O O Si O O Si Si O Si O Si O O O O Si O O Si O Si O O O Si Si O Si Si Si O Si O O O Si O O O O O O O O Si O O O O O Si O O O Hf Hf Hf Hf Hf Hf O Hf O Hf O O O O O Hf Hf O O O O Hf O O O Hf O O O O O Hf O O O O Hf Hf Hf Hf O O O O O O O O Hf O Hf O O O Hf O O O O Hf O O O O Hf O Hf O O Hf O O Cs Ga Cs Ga O O Cs O Cs Cs O Cs O", "tags": "11110110001110111110001100100110001001000111100100111100011001000011011112122121111121212221122221111212121121221211221111211221112211222222122211111111111111", "positions_angstrom": [[9.324, 8.67, 11.752], [8.836, 10.191, 11.824], [6.595, 7.673, 11.887], [2.283, 7.262, 9.465], [8.864, 7.868, 6.359], [10.146, 2.045, 11.826], [1.653, 5.988, 10.259], [5.533, 2.681, 6.696], [7.373, 4.471, 6.056], [2.384, 2.802, 8.912], [3.034, 9.452, 12.744], [9.298, 3.966, 10.345], [5.088, 4.933, 11.71], [10.433, 10.126, 8.587], [4.448, 10.023, 10.49], [8.727, 1.255, 9.763], [9.36, 8.07, 10.229], [3.236, 1.689, 9.698], [8.06, 7.471, 9.428], [9.747, 3.645, 5.408], [7.304, 3.575, 8.501], [9.928, 2.061, 5.788], [5.956, 6.212, 12.234], [0.324, 8.74, 12.375], [4.35, 5.27, 8.816], [6.373, 3.944, 7.207], [2.302, 8.418, 10.585], [0.784, 9.171, 7.575], [3.167, 4.187, 8.697], [1.998, 5.545, 11.8], [0.88, 4.397, 12.07], [6.188, 0.344, 5.678], [8.029, 0.079, 7.523], [1.421, 7.861, 8.261], [0.135, 3.378, 11.039], [2.064, 2.247, 7.449], [4.922, 0.519, 8.03], [5.951, 2.014, 11.895], [10.311, 8.581, 6.438], [8.949, 4.845, 6.189], [3.718, 6.763, 8.896], [1.982, 6.885, 12.728], [8.127, 7.81, 12.5], [8.525, 4.509, 9.052], [4.611, 0.854, 9.584], [1.906, 10.106, 6.892], [2.13, 1.106, 6.315], [8.814, 1.224, 11.38], [5.07, 1.144, 6.53], [5.334, 5.141, 7.548], [4.498, 9.913, 12.118], [5.59, 8.777, 12.506], [5.74, 1.773, 10.289], [7.924, 5.89, 9.592], [7.746, 10.481, 5.917], [3.649, 1.097, 5.732], [9.071, 6.394, 5.684], [5.24, 4.946, 10.109], [5.579, 3.526, 12.309], [9.815, 1.931, 7.417], [0.899, 1.515, 5.317], [5.029, 0.872, 12.644], [9.45, 4.824, 7.746], [9.256, 0.728, 8.356], [8.181, 7.773, 7.844], [7.981, 8.925, 5.478], [3.494, 4.99, 12.011], [7.54, 1.862, 12.121], [8.751, 1.072, 5.2], [1.906, 8.417, 12.156], [6.762, 7.996, 10.276], [1.077, 3.013, 9.796], [1.48, 1.309, 21.128], [6.668, 8.956, 24.356], [1.39, -0.026, 19.357], [8.418, 6.371, 23.257], [4.916, 1.12, 23.255], [3.097, 2.561, 20.637], [4.916, 6.369, 23.258], [3.03, 6.141, 19.006], [5.011, 5.492, 19.242], [7.028, 4.7, 19.721], [7.121, 3.428, 17.498], [6.956, 2.893, 15.645], [1.415, 10.25, 24.726], [8.143, 7.595, 18.935], [-0.329, 4.963, 22.778], [5.652, 7.258, 18.705], [-0.333, 8.958, 24.357], [1.416, 6.37, 23.262], [-0.336, 10.212, 22.773], [5.021, 1.51, 21.167], [1.178, 0.828, 17.383], [3.165, 10.207, 22.771], [-0.333, 3.706, 24.359], [6.668, 2.233, 22.967], [1.414, 2.556, 24.782], [4.994, 6.618, 21.058], [9.786, 8.182, 20.392], [4.612, 3.88, 20.496], [1.602, 6.528, 21.158], [8.418, 7.807, 24.784], [8.24, 9.488, 20.742], [4.916, 10.248, 24.728], [6.622, 8.043, 20.352], [-0.332, 7.488, 22.967], [8.29, 5.047, 17.351], [9.913, 4.155, 19.515], [8.415, 10.249, 24.732], [3.042, 7.903, 20.388], [8.418, 1.12, 23.256], [3.167, 8.956, 24.355], [8.301, 0.586, 19.393], [1.417, 7.81, 24.785], [0.437, 3.373, 15.94], [1.223, 8.984, 20.746], [6.669, 10.206, 22.771], [3.166, 7.482, 22.97], [4.734, 9.08, 20.666], [6.499, 10.037, 18.934], [-0.228, 1.458, 19.514], [6.488, 3.105, 20.892], [-0.334, 2.24, 22.964], [0.285, 2.56, 17.688], [1.973, 3.412, 18.687], [6.668, 7.483, 22.968], [8.414, 4.998, 24.728], [1.308, 5.243, 19.704], [8.329, 1.926, 21.091], [9.97, 9.615, 18.855], [4.917, 2.556, 24.781], [3.163, 4.955, 22.775], [-0.178, 2.78, 20.956], [8.393, 6.74, 21.133], [6.664, 4.957, 22.773], [3.166, 2.233, 22.968], [4.915, 4.997, 24.731], [3.166, 3.704, 24.358], [8.418, 2.557, 24.784], [1.414, 1.122, 23.253], [5.248, 4.32, 17.594], [4.917, 7.807, 24.782], [6.667, 3.704, 24.356], [1.417, 4.999, 24.738], [-0.04, 6.621, 19.045], [6.938, 8.08, 16.626], [4.986, 0.174, 19.829], [3.981, 1.438, 16.634], [8.621, 5.742, 19.106], [1.536, 3.819, 21.155], [8.733, 1.909, 17.629], [8.923, 0.989, 15.14], [2.644, 8.953, 18.705], [0.683, 8.193, 16.794], [8.921, 4.808, 14.712], [6.652, 2.114, 19.144], [2.909, 4.97, 16.172], [3.371, 1.008, 19.303]]}, "run_times": ["melt and quench of 2 cells with the learned potential PET-MAD, 64 runs (158 atoms): 3,193 to 6,081 s each on 4 vCPUs (AMD EPYC).", "r²SCAN relaxation, 125 runs (158 atoms): 126 to 1,366 s each on 16 vCPUs (AMD EPYC, Intel Xeon).", "HSE06 single point, 4 runs (158 atoms): 643 to 978 s each on 16 vCPUs (AMD EPYC, Intel Xeon)."]}